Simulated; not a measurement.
{"material": "NbNiAs", "space_group": "Pnma (62)", "method": "Plane-wave PAW DFT in our DFT code, on a perfect, fully ordered crystal, which may really be disordered, or stable only at another pressure or temperature. The main method, r²SCAN, relaxed it at 0 K within its space group, and searched its primitive cell for a lower electronic or magnetic state. Its Fermi surface is in r²SCAN, PBEsol, LAK (the meta-GGA of Lebeda, Aschebrock and Kümmel), HSE06 and r²SCAN with spin–orbit coupling, all from that structure and any moments, with no further search. Spin–orbit coupling is left out unless it's named. The interpolated bands were cut into sheets at a row of energies, for a thermal mean at 295 K, and Chambers's formula was summed over the electrons' semiclassical orbits on them, without magnetic breakdown. Except in any section on phonons, the scattering isn't calculated. Every state is assumed to have either the same mean free path λ or the same relaxation time, whose size then cancels from the weak-field Hall coefficient. In PBEsol, HSE06 and r²SCAN with spin–orbit coupling the sheets are the program's coarser ones, since the run with the usual ones failed. The Hall tensors for assumed scattering in PBEsol, HSE06 and r²SCAN with spin–orbit coupling, at 295 K, and any bands' parts of them, come instead from further runs, in which our own code summed the weak-field limit of Chambers's formula over the sheets' triangles, with no orbits. Those sheets were cut at the usual accuracy.", "definitions": "The Hall tensor R is that of E = (R B) × J, and is negative for electrons. Its mean is a third of its trace. The Hall density is 1/|eR|, from that mean, and counts the carriers only for a single round pocket. ρλ is the resistivity times an equal path, and its mean is that of the mean conductivity. The Hall mobility is the size of the mean R over the mean resistivity, so in an anisotropic metal it mixes directions. It's left out where the anisotropy is extreme, or puts it above the mobility for every choice of axes. The ballistic conductance is per area of the named plane. x lies along a, y in the plane of a and b, and z at right angles to both.", "tests": "Our tests, as shares of a Hall tensor's largest component (or of 0.5e-10 m³/C, if that is more), for assumed scattering: in the main method, finer meshes and sheets moved about 4,000 metals' tensors at 0 K by a median 0.3%, about one in 100 by over 10%, and the worst by 56%. Our own sum over the triangles stands in for the orbits where the usual sheets failed, where ρλ differs over tenfold between directions, or where the tensors at 0 and 295 K lie very far apart. In PBEsol, VASP with BoltzTraP2 repeated 131 cells of up to 8 atoms within a median 2.5% for equal paths and 5% for equal times, though a tenth were over about 20% off, and the worst 73%. The finer settings moved the mean transverse magnetoresistance at 100 T nm by a median 0.3% of itself and up to 20%, where it's over 0.001%. HSE06's k-mesh is twice as coarse as the others', and neither it nor the phonons' meshes were tested.", "lab_check": "Our Hall coefficients missed their lab check, which was fixed beforehand for equal paths. In 15 nonmagnetic compounds at room temperature, two of them silicides and none an aluminide, the main method's differed from the measured ones by a median 59%, with one sign wrong, and 5 of 14 elements' signs were wrong too. For equal times the compounds' differed by 57%, with no sign wrong. With the phonons' own scattering they differed by 39%, with no sign wrong, in the 14 that gave a value. Most of the measurements are of films or were read off figures, and three doubtful ones were left out. Other studies of three of our worst misses, which we looked for only afterwards, differ from those used by up to tenfold and lie nearer to ours, so these figures may overstate our errors up to twofold.", "series": ["Crystals in Pnma with 4 As, 4 Ni and 4 X in the primitive cell: Hall coefficients", "Crystals in Pnma with 4 Nb, 4 Ni and 4 X in the primitive cell: Hall coefficients"], "doubts": ["Some of these results are doubtful; see the notes after them."], "with_the_phonons'_scattering": "Its phonons weren't calculated, so its stability is unchecked too.", "Hall_coefficient_at_295_K_for_assumed_scattering_1e-10_m3_C": {"r²SCAN": {"equal_mean_free_paths": {"field along a": 25.9, "field along b": 34.3, "field along c": -11.5, "mean": 16.2}, "equal_relaxation_times": {"field along a": 13.4, "field along b": 29.7, "field along c": -21.5, "mean": 7.17}}, "PBEsol": {"equal_mean_free_paths": {"field along a": 23.0, "field along b": 29.2, "field along c": -9.44, "mean": 14.3}, "equal_relaxation_times": {"field along a": 13.2, "field along b": 26.1, "field along c": -17.3, "mean": 7.35}}, "LAK": {"equal_mean_free_paths": {"field along a": 27.2, "field along b": 35.9, "field along c": -11.4, "mean": 17.3}, "equal_relaxation_times": {"field along a": 13.1, "field along b": 31.3, "field along c": -22.3, "mean": 7.39}}, "HSE06": {"equal_mean_free_paths": {"field along a": 36.8, "field along b": 45.8, "field along c": -21.2, "mean": 20.5}, "equal_relaxation_times": {"field along a": 20.6, "field along b": 39.2, "field along c": -34.5, "mean": 8.41}}, "r²SCAN with spin–orbit coupling": {"equal_mean_free_paths": {"field along a": 28.0, "field along b": 35.4, "field along c": -13.0, "mean": 16.8}, "equal_relaxation_times": {"field along a": 14.6, "field along b": 28.6, "field along c": -26.6, "mean": 5.56}}}, "its_mean_for_equal_paths": {"sign": "All 5 methods with a value have it positive, though they share that assumption.", "range_across_methods_1e-10_m3_C": 6.2, "as_percent_of_their_mean_size": 36.0}, "from_that_mean": {"r²SCAN": {"sign": "as of holes", "Hall_density_1e22_per_cm3": 0.385, "Hall_density_per_atom": 0.0543, "Hall_mobility_for_each_nm_of_path_cm2_V_s": 3.39}, "PBEsol": {"sign": "as of holes", "Hall_density_1e22_per_cm3": 0.438, "Hall_density_per_atom": 0.0619, "Hall_mobility_for_each_nm_of_path_cm2_V_s": 3.09}, "LAK": {"sign": "as of holes", "Hall_density_1e22_per_cm3": 0.362, "Hall_density_per_atom": 0.0511, "Hall_mobility_for_each_nm_of_path_cm2_V_s": 3.57}, "HSE06": {"sign": "as of holes", "Hall_density_1e22_per_cm3": 0.305, "Hall_density_per_atom": 0.043, "Hall_mobility_for_each_nm_of_path_cm2_V_s": 3.84}, "r²SCAN with spin–orbit coupling": {"sign": "as of holes", "Hall_density_1e22_per_cm3": 0.371, "Hall_density_per_atom": 0.0525, "Hall_mobility_for_each_nm_of_path_cm2_V_s": 3.38}}, "by_band_in_r²SCAN_for_equal_paths": {"about": "The bands near the Fermi level, upwards in energy, but for those with next to no part. Two that a screw axis sticks together on a face of the zone count as one.", "bands": [{"percent_of_the_conductivity": 55.4, "part_of_the_mean_Hall_coefficient_1e-10_m3_C": 60.2}, {"percent_of_the_conductivity": 44.6, "part_of_the_mean_Hall_coefficient_1e-10_m3_C": -43.9}]}, "magnetoresistance": {"about": "The rise of the resistivity in a field, in % and to no finer than 0.001, for equal paths. It depends only on the field times the path. A mean is over fields and currents along x, y and z. These values have no lab check.", "transverse_mean": {"r²SCAN": {"100 T nm": 7.8, "1000 T nm": 210.0}, "PBEsol": {"100 T nm": 7.6, "1000 T nm": 210.0}, "LAK": {"100 T nm": 7.8, "1000 T nm": 200.0}, "HSE06": {"100 T nm": 8.7, "1000 T nm": 230.0}, "r²SCAN with spin–orbit coupling": {"100 T nm": 8.0, "1000 T nm": 210.0}}, "longitudinal_mean": {"r²SCAN": {"100 T nm": 4.1, "1000 T nm": 44.0}, "PBEsol": {"100 T nm": 4.0, "1000 T nm": 45.0}, "LAK": {"100 T nm": 4.1, "1000 T nm": 43.0}, "HSE06": {"100 T nm": 4.5, "1000 T nm": 44.0}, "r²SCAN with spin–orbit coupling": {"100 T nm": 3.4, "1000 T nm": 34.0}}, "in_r²SCAN_at_100_T_nm": {"field along x": {"current along x": 3.0, "current along y": 6.4, "current along z": 8.4}, "field along y": {"current along x": 7.7, "current along y": 4.5, "current along z": 5.7}, "field along z": {"current along x": 10.0, "current along y": 8.3, "current along z": 4.6}}}, "Fermi_surface": {"r²SCAN": {"rho_lambda_1e-16_ohm_m2": {"along a": 46.6, "along b": 51.5, "along c": 45.7, "mean": 47.8}, "mean_speed_1e5_m_s": 4.32, "ballistic_conductance_1e15_S_m2": {"(001)": 0.16, "(100)": 0.152, "(010)": 0.149, "(110)": 0.152, "(101)": 0.163, "(011)": 0.152, "(111)": 0.154}}, "PBEsol": {"rho_lambda_1e-16_ohm_m2": {"along a": 45.0, "along b": 50.5, "along c": 43.4, "mean": 46.1}, "mean_speed_1e5_m_s": 3.97, "ballistic_conductance_1e15_S_m2": {"(001)": 0.167, "(100)": 0.157, "(010)": 0.153, "(110)": 0.156, "(101)": 0.17, "(011)": 0.156, "(111)": 0.159}}, "LAK": {"rho_lambda_1e-16_ohm_m2": {"along a": 47.5, "along b": 51.2, "along c": 46.6, "mean": 48.3}, "mean_speed_1e5_m_s": 4.39, "ballistic_conductance_1e15_S_m2": {"(001)": 0.157, "(100)": 0.15, "(010)": 0.149, "(110)": 0.151, "(101)": 0.16, "(011)": 0.151, "(111)": 0.153}}, "HSE06": {"rho_lambda_1e-16_ohm_m2": {"along a": 52.8, "along b": 55.5, "along c": 51.7, "mean": 53.3}, "mean_speed_1e5_m_s": 5.57, "ballistic_conductance_1e15_S_m2": {"(001)": 0.142, "(100)": 0.134, "(010)": 0.136, "(110)": 0.138, "(101)": 0.144, "(011)": 0.138, "(111)": 0.14}}, "r²SCAN with spin–orbit coupling": {"rho_lambda_1e-16_ohm_m2": {"along a": 48.9, "along b": 53.2, "along c": 47.4, "mean": 49.7}, "mean_speed_1e5_m_s": 4.18, "ballistic_conductance_1e15_S_m2": {"(001)": 0.153, "(100)": 0.145, "(010)": 0.143, "(110)": 0.146, "(101)": 0.156, "(011)": 0.146, "(111)": 0.149}}}, "at_0_K": {"Hall_coefficient_1e-10_m3_C": {"r²SCAN": {"equal_mean_free_paths": {"field along a": 32.9, "field along b": 55.3, "field along c": -13.3, "mean": 25.0}, "equal_relaxation_times": {"field along a": 18.0, "field along b": 51.5, "field along c": -15.9, "mean": 17.9}}, "PBEsol": {"equal_mean_free_paths": {"field along a": 30.4, "field along b": 52.4, "field along c": 9.76, "mean": 30.8}, "equal_relaxation_times": {"field along a": 17.9, "field along b": 49.2, "field along c": 3.19, "mean": 23.5}}, "LAK": {"equal_mean_free_paths": {"field along a": 36.3, "field along b": 57.2, "field along c": -14.5, "mean": 26.3}, "equal_relaxation_times": {"field along a": 19.1, "field along b": 53.8, "field along c": -17.1, "mean": 18.6}}, "HSE06": {"equal_mean_free_paths": {"field along a": 42.8, "field along b": 63.7, "field along c": -26.3, "mean": 26.7}, "equal_relaxation_times": {"field along a": 24.5, "field along b": 58.2, "field along c": -34.4, "mean": 16.1}}, "r²SCAN with spin–orbit coupling": {"equal_mean_free_paths": {"field along a": 36.4, "field along b": 54.6, "field along c": -15.2, "mean": 25.3}, "equal_relaxation_times": {"field along a": 22.8, "field along b": 42.7, "field along c": -22.6, "mean": 14.3}}}, "largest_change_of_a_component_with_finer_meshes_and_sheets_in_r²SCAN": {"equal_mean_free_paths": {"1e-10_m3_C": 0.12, "percent_of_the_largest_component": 0.2}, "equal_relaxation_times": {"1e-10_m3_C": 0.11, "percent_of_the_largest_component": 0.2}}}, "copper_calculated_likewise": {"Hall_coefficient_at_295_K_1e-10_m3_C": {"with_the_phonons'_scattering": {"r²SCAN": -0.399, "PBEsol": -0.389, "RPBE": -0.477}, "equal_mean_free_paths": {"r²SCAN": -0.357, "PBEsol": -0.358, "LAK": -0.35, "HSE06": -0.375}, "equal_relaxation_times": {"r²SCAN": -0.452, "PBEsol": -0.453, "LAK": -0.444, "HSE06": -0.472}}, "transverse_magnetoresistance_at_100_T_nm_percent": {"r²SCAN": 0.027, "PBEsol": 0.027, "LAK": 0.027, "HSE06": 0.028}}, "structure_in_r²SCAN": {"conventional_cell": {"lengths_A": [6.3146, 3.6963, 7.2629], "angles_deg": [90.0, 90.0, 90.0]}, "primitive_vectors_A": [[6.3146, 0.0, 0.0], [0.0, 3.6963, 0.0], [0.0, 0.0, 7.2629]], "fractional_sites": [["Nb", 0.0167, 0.25, 0.1634], ["Nb", 0.4833, 0.75, 0.6634], ["Nb", 0.9833, 0.75, 0.8366], ["Nb", 0.5167, 0.25, 0.3366], ["Ni", 0.1613, 0.25, 0.5748], ["Ni", 0.3387, 0.75, 0.0748], ["Ni", 0.8387, 0.75, 0.4252], ["Ni", 0.6613, 0.25, 0.9252], ["As", 0.2903, 0.25, 0.8811], ["As", 0.2097, 0.75, 0.3811], ["As", 0.7097, 0.75, 0.1189], ["As", 0.7903, 0.25, 0.6189]]}, "notes_on_the_results": {"doubts": ["In r²SCAN its bands' parts of the mean Hall coefficient for equal paths nearly cancel, so unequal scattering could change even its sign."]}, "run_times": ["r²SCAN relaxation of the crystal, with a search for lower electronic states, in our DFT code (12 atoms): 144 s on 32 vCPUs (AMD EPYC).", "r²SCAN Fermi sheets at 295 K, with their orbits in a magnetic field, in our DFT code (12 atoms): 619 s on 16 vCPUs (Intel Xeon).", "r²SCAN Fermi sheets at 0 K, with their orbits in a magnetic field, in our DFT code, 2 runs (12 atoms): 36 to 71 s each on 16 vCPUs (AMD EPYC).", "PBEsol Fermi sheets at 295 K, with their orbits in a magnetic field, in our DFT code, in which at least one calculation stopped for want of memory: 87 s on 16 vCPUs (AMD EPYC).", "PBEsol Fermi sheets at 295 K, with their orbits in a magnetic field, in our DFT code (12 atoms): 110 s on 16 vCPUs (Intel Xeon).", "PBEsol Fermi sheets at 0 K, with their orbits in a magnetic field, in our DFT code (12 atoms): 64 s on 16 vCPUs (Intel Xeon).", "LAK Fermi sheets at 295 K, with their orbits in a magnetic field, in our DFT code (12 atoms): 216 s on 16 vCPUs (Intel Xeon).", "LAK Fermi sheets at 0 K, with their orbits in a magnetic field, in our DFT code (12 atoms): 57 s on 16 vCPUs (Intel Xeon).", "HSE06 Fermi sheets at 295 K, with their orbits in a magnetic field, in our DFT code, in which at least one calculation stopped for want of memory: 337 s on 16 vCPUs (Intel Xeon).", "HSE06 Fermi sheets at 295 K, with their orbits in a magnetic field, in our DFT code (12 atoms): 90 s on 16 vCPUs (Intel Xeon).", "HSE06 Fermi sheets at 0 K, with their orbits in a magnetic field, in our DFT code (12 atoms): 342 s on 16 vCPUs (Intel Xeon).", "r²SCAN with spin–orbit coupling Fermi sheets at 295 K, with their orbits in a magnetic field, in our DFT code, in which at least one calculation stopped for want of memory: 428 s on 16 vCPUs (Intel Xeon).", "r²SCAN with spin–orbit coupling Fermi sheets at 295 K, with their orbits in a magnetic field, in our DFT code (12 atoms): 146 s on 16 vCPUs (Intel Xeon).", "r²SCAN with spin–orbit coupling Fermi sheets at 0 K, with their orbits in a magnetic field, in our DFT code (12 atoms): 127 s on 16 vCPUs (AMD EPYC).", "PBEsol Fermi sheets at 295 K, for the sum over their triangles, in our DFT code (12 atoms): 359 s on 16 vCPUs (Intel Xeon).", "HSE06 Fermi sheets at 295 K, for the sum over their triangles, in our DFT code (12 atoms): 792 s on 16 vCPUs (Intel Xeon).", "r²SCAN with spin–orbit coupling Fermi sheets at 295 K, for the sum over their triangles, in our DFT code (12 atoms): 1,966 s on 16 vCPUs (Intel Xeon)."]}